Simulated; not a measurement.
{"formula": "TiVWAl", "space_group": "F-43m", "property": "plasma frequency and Fermi velocity", "method": {"name": "r²SCAN", "program": "The DFT code and BoltzTraP2 26.3.1", "known_error": "In our tests on 28 metals, its plasma frequencies missed the measured ones by 13% in the median and were mostly too high, most of all in the magnets Fe and FeSn, at 1.7 and 2.6 times the measured."}, "notes": ["BoltzTraP2 interpolated the bands from 286 irreducible k-points. The sums over the Fermi surface are at 300 K, without spin–orbit coupling. The plasma frequency is Drude's, unscreened. All electrons are taken to have one mean free path λ, which isn't calculated. Correlations that make electrons heavier are left out.", "These are the figures of the magnetic order that is given, and can change much with that order.", "The remaining notes are on the crystal's structure and ground state.", "r²SCAN can give a metal moments that are too large, or that the real one lacks, and can choose the wrong order."], "values": {"plasma_frequency_eV": 2.24, "rms_fermi_velocity_1e5_m_per_s": 3.18, "resistivity_times_mean_free_path_1e-16_ohm_m2": 32.7, "spin_polarisation_of_current_percent": 8}, "structure": {"cell": {"a": 6.235}, "sites": [["Ti", "4a", 0, 0, 0], ["V", "4b", 0.5, 0.5, 0.5], ["W", "4c", 0.25, 0.25, 0.25], ["Al", "4d", 0.75, 0.75, 0.75]], "relaxed_in": "r²SCAN", "starting_structure": "a calculated one from the Alexandria database"}, "ground_state": {"method": "r²SCAN", "program": "dft", "energy_above_hull_meV_per_atom": 40, "magnetic_order": "ferrimagnetic"}, "notes_on_the_results": {"notes": ["The mean plasma frequency is 1.65 eV for the majority spin and 1.52 eV for the minority spin, which add in squares. In these sums the two spins have 0.12 and 0.17 states per eV and atom, with root-mean-square velocities of 3.69 and 2.79 × 10⁵ m/s. With one relaxation time, the current's spin polarisation is 8%, in favour of the majority spin."]}, "run_times": {"this_property": ["r²SCAN single point with band energies, 5 runs (4 atoms, 15×15×15 k-mesh, spin-polarised): from 22 s (bands at 120 k-points) to 48 s (bands at 320 k-points) on 4 vCPUs (Intel Xeon), summing to 2.6 min.", "BoltzTraP2, band interpolation and Boltzmann transport, 3 runs (4 atoms): from 5 s (7 bands, 56 irreducible k-points) to 6 s (8 bands, 286 irreducible k-points) on 4 vCPUs (AMD EPYC), summing to 17 s.", "Together these used 12 vCPU-minutes."]}}